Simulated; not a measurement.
{"formula": "Ba4Nb14O23", "space_group": "Cmmm", "property": "vacancy", "of": {"defect": "O vacancy", "site": ["O", "4h", 0.339, 0, 0.5], "charge": 0}, "method": {"name": "r²SCAN supercell, relaxed in a fixed cell", "program": "dft", "known_error": "In 25 pure metals the vacancy's energy was 0.3 eV from the measured one on average and up to 1.1 eV off, and O's in twelve oxides 0.8 eV and up to 1.9; no alloy or metallic compound was checked, and of magnetic compounds only two oxides, whose O vacancies were 0.3 and 0.9 eV too high."}, "notes": ["It is in a supercell of 82 atoms that repeats every 8.3 Å.", "In the compound the chemical potential of O is at most its element's, and wherever it is lower, the vacancy costs less by as much.", "An element's sites are numbered in the order in which the structure lists them."], "caution": "Some of these results are doubtful; see the notes after them.", "structure": {"cell": {"a": 12.471, "b": 20.834, "c": 4.154}, "sites": [["Ba", "8p", 0.1692, 0.3981, 0], ["Nb", "2a", 0, 0, 0], ["Nb", "2c", 0.5, 0, 0.5], ["Nb", "4h", 0.1632, 0, 0.5], ["Nb", "4i", 0, 0.2034, 0], ["Nb", "4j", 0, 0.099, 0.5], ["Nb", "4j", 0, 0.2975, 0.5], ["Nb", "8q", 0.1597, 0.201, 0.5], ["O", "2b", 0.5, 0, 0], ["O", "4g", 0.1706, 0, 0], ["O", "4h", 0.339, 0, 0.5], ["O", "4i", 0, 0.1002, 0], ["O", "4i", 0, 0.3039, 0], ["O", "4j", 0, 0.4045, 0.5], ["O", "8p", 0.1668, 0.1962, 0], ["O", "8q", 0.1665, 0.3013, 0.5], ["O", "8q", 0.1699, 0.0996, 0.5]], "relaxed_in": "r²SCAN", "starting_structure": "a measured one from the Crystallography Open Database"}, "values": {"formation_energy_with_its_atom_put_in_its_element_eV": 6.07, "the_same_with_no_atom_moved_eV": 6.31, "element_as": "O₂ molecules", "change_of_net_moment_muB": null}, "ground_state": {"method": "r²SCAN", "program": "dft", "energy_above_hull_meV_per_atom": 0, "magnetic_order": "none"}, "notes_on_the_results": {"notes": ["Of the sites that DFT relaxed, the cheapest is O3.", "Relaxing moves the nearest atoms: 2 Nb by 0.02 to 0.14 Å outwards.", "A learned potential (PET-OMat) gave DFT its first guesses, and found no other low minimum by pushing the atoms around this vacancy. Also relaxed: O6, at the same energy (its largest move is Nb's 0.14 Å); O8, 0.03 eV higher (its largest move is Nb's 0.07 Å); O1, 0.40 eV higher (its largest move is O's 0.06 Å); O9, 0.46 eV higher; O7, 0.49 eV higher; O4, 0.49 eV higher; O2, 0.62 eV higher; O5, 0.63 eV higher. Part of that comparison is only on the relaxation's coarser k-points.", "It came out with a moment of 1.0 μB, which isn't settled, since r²SCAN gives false moments to some non-magnetic metals."]}, "run_times": {"this_property": ["The learned potential PET-OMat, relaxations of a supercell with a vacancy (81 atoms, 9 defect positions): 62 s on 16 vCPUs (Intel Xeon).", "r²SCAN relaxation in a fixed cell, 12 runs (16 k-points): from 51 s (82 atoms, 5 steps) to 2.9 min (81 atoms, spin-polarised, 7 steps) on 16 vCPUs (AMD EPYC), summing to 17 min.", "r²SCAN single point, 31 runs (81 atoms): from 31 s (16 k-points) to 10 min (175 k-points, spin-polarised) on 16 vCPUs (AMD EPYC), summing to 64 min.", "r²SCAN single point, 2 runs (41 atoms): 53 s (32 k-points) and 2.6 min (350 k-points) on 4 vCPUs (Intel Xeon).", "Together these used 22 vCPU-hours.", "Its runs, timed or not, include those on the perfect crystal, but not any shared ones behind its element's energy."]}}